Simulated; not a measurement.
{"formula": "Eu2Au6Al3", "space_group": "R-3c", "property": "Mössbauer parameters", "of": {"nucleus": "197Au"}, "method": {"name": "r²SCAN", "program": "dft", "known_error": "Those of linear gold(I) were 11 to 38% too small, and those of square-planar gold(III) up to 1.9 mm/s off, most of all where the measured one is near zero. These runs use the DFT code's usual PAW data, as the ground state did."}, "notes": ["The hyperfine field rests on the calculated magnetic order, leaves out its orbital and dipolar parts, which can be as large, and isn't given as a value. It has hardly been tested at this nucleus, and may be several times off.", "Spin–orbit coupling is left out, which can move the gradients at and beside Eu and Au. In our tests it moved some heavy elements' by next to nothing, and Bi's in Bi₂Se₃ by over half.", "The gradients are those of the magnetic state, whose order, uneven filling of the orbitals or slight distortion can give a site a gradient or an asymmetry that the structure's symmetry forbids.", "The line was fitted to shifts from −1.47 to +2.45 mm/s, so one outside that range may be further off.", "The remaining notes are on the crystal's structure and ground state.", "r²SCAN puts Eu's filled 4f levels too high, which narrows the gap of a compound of divalent Eu or closes it, and its volume can be 5% too small.", "r²SCAN can choose the wrong magnetic order in a metal."], "caution": "The crystal's structure or ground state is in some doubt; see the notes after the results.", "values": {"sites": {"Au": {"isomer_shift_mm_per_s": null, "quadrupole_splitting_mm_per_s": 2.25, "Vzz_1e21_V_per_m2": 19.8, "asymmetry": 0.66, "Vzz_axis": "at 66° to its shortest bond (to Al)", "contact_hyperfine_field_T": null}}}, "structure": {"cell": {"a": 8.402, "c": 21.732}, "sites": [["Eu", "12c", 0, 0, 0.0894], ["Au", "36f", 0.0185, 0.3724, 0.3486], ["Al", "18e", 0.1931, 0, 0.25]], "relaxed_in": "r²SCAN", "starting_structure": "a calculated one from the Materials Project"}, "ground_state": {"method": "r²SCAN", "program": "dft", "energy_above_hull_meV_per_atom": 0, "magnetic_order": "ferromagnetic", "kind_of_order_is_decided_in_this_method": false}, "notes_on_the_results": {"notes": ["The parameters are for atoms at rest. Velocities are for the γ ray of 77.3 keV. The splitting has the sign of eQVzz, for the ground level's tabulated quadrupole moment Q of +547 mb (Stone, IAEA, INDC(NDS)-0833, 2021).", "At Au the isomer shift comes out as +3.72 mm/s.", "At Au the calculation gives a contact hyperfine field of −26.7 T, counted as positive along the crystal's net spin moment.", "By Löwdin's projections in the DFT code, Au's d orbitals hold 9.64 electrons, and dxy + dx²−y² − (dxz + dyz)/2 − dz² is −0.04, with z along the axis of Vzz. These counts move charge from anions to cations, so they compare only between sites with like neighbours, and to about 0.03 electron. A positive imbalance makes Vzz more positive, but uneven p orbitals, which aren't counted, often outweigh it.", "The isomer shift is against a source in Pt, from the density at the nucleus by a straight line that is fitted to the measured shifts of 12 sites. It misses those by nearly a fifth of their range, so the shift isn't given as a value.", "The remaining notes are on the crystal's structure and ground state.", "The magnetic order is undecided, since the lowest states are too close to rank with confidence.", "Spin–orbit coupling takes the ground state's density of states at the Fermi level from 0.56 to 0.71 per eV per atom. So large a change may come from a sharp peak, and is then unreliable."]}, "run_times": {"this_property": ["r²SCAN single point with electric field gradients (22 atoms, 432 k-points, spin-polarised): 3.1 min on 16 vCPUs (Intel Xeon).", "r²SCAN single point with electric field gradients on a coarser k-mesh as a check (22 atoms, 6×6×6 k-mesh, spin-polarised): 2.9 min on 16 vCPUs (Intel Xeon).", "r²SCAN single point (22 atoms, 6×6×6 k-mesh, spin-polarised): 82 s on 16 vCPUs (AMD EPYC).", "Together these used 2.0 vCPU-hours."]}}